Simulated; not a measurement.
{"formula": "Al2Si2O7", "space_group": "C2/m", "property": "relaxed structure and formation energy", "method": {"name": "r²SCAN", "program": "dft", "known_error": "On oxides and halides in our tests, it missed measured formation enthalpies by 0.07 eV per atom and volumes by 1% on average. Its competing phases and elements may have used any of our builds. Put on one zero, their energies agreed within 0.13 meV per atom in nine of ten, but about one magnetic run in fifty ended in another state."}, "notes": ["A learned potential took the relaxation's first steps, and DFT finished it. No distortion of lower symmetry was looked for, except any that an order of spins or orbitals brings, so the crystal may be unstable against one.", "The hull is built from a list of measured and predicted phases of these elements, in the same method. Most of those were relaxed by a learned potential and then loosely by DFT, which in a few left the potential's cell as it was.", "A label such as O1 counts that element's sites, in the structure's order.", "The formation energy is relative to fcc Al, diamond Si and O₂ molecules.", "The gap in r²SCAN is typically 20 to 30% too narrow, by our tests."], "structure": {"cell": {"a": 6.014, "b": 7.963, "c": 4.63, "beta": 104.07}, "sites": [["Al", "4g", 0, 0.3137, 0], ["Si", "4i", 0.233, 0, 0.4004], ["O", "2c", 0, 0, 0.5], ["O", "4i", 0.413, 0, 0.7333], ["O", "8j", 0.2307, 0.1702, 0.2038]], "relaxed_in": "r²SCAN", "before_relaxation": {"source": "a calculated one from the Open Quantum Materials Database", "space_group": "C2/m", "cell": {"a": 5.928, "b": 8.028, "c": 4.631, "beta": 102.97}, "sites": [["Al", "4g", 0, 0.3128, 0], ["Si", "4i", 0.2384, 0, 0.398], ["O", "2c", 0, 0, 0.5], ["O", "4i", 0.4167, 0, 0.733], ["O", "8j", 0.2328, 0.1718, 0.2039]]}}, "values": {"formation_energy_eV_per_atom": -3.075, "energy_above_hull_meV_per_atom": 81, "cohesive_energy_eV_per_atom": 6.38, "band_gap_eV": 6.22, "gap_is_direct": true, "least_direct_gap_eV": 6.22, "density_g_per_cm3": 3.43, "volume_Å3_per_atom": 9.78, "magnetic_order": "none", "dimensions_of_bonding": 3, "is_polar": false, "nearest_neighbours_Å": {"Si–O": 1.58, "Al–O": 1.87}, "neighbours": {"Al": "6 O (2 at 1.87, 2 at 1.92 and 2 at 2.07 Å)", "Si": "4 O (1 at 1.58, 2 at 1.63 and 1 at 1.65 Å) [SiO₄, with angles of 99, 106, 112 and 116°]", "O1": "2 Si at 1.58 Å (180° apart)", "O2": "1 Si at 1.65 Å and 2 Al at 1.92 Å", "O3": "1 Si at 1.63 Å and 2 Al at 1.87 and 2.07 Å"}, "shortest_distances_of_other_pairs_Å": {"Al–Al": 2.97, "Al–Si": 3.11, "Si–Si": 3.12}, "lowest_mixture_of_other_formulas": [{"formula": "Al2SiO5", "space_group": "P-1", "share_of_atoms": 0.727, "formation_energy_eV_per_atom": -3.207, "structure_is_from": "the Materials Project"}, {"formula": "SiO2", "space_group": "P3_221", "share_of_atoms": 0.273, "formation_energy_eV_per_atom": -3.021, "structure_is_from": "the Materials Project"}], "energy_above_that_mixture_meV_per_atom": 81}, "measured": ["Measured on Al2Si2O7 (metakaolinite): density 2.6 g/cm³ (298 K).", "Measured on Al2Si2O7 (metakaolinite): formation enthalpy -792.7 kcal/mol (298 K).", "Measured on Al2Si2O7 (metakaolinite): formation enthalpy -792.7 kcal/mol, or -3.125 eV/atom (298 K)."], "notes_on_the_results": {"notes": ["Through its 6 O, Al shares edges with 3 Al, and corners with 6 Si. Through its 4 O, Si shares corners with 6 Al and 1 Si (Si–O–Si 180°).", "Another structure of this formula, one from the Materials Project in space group C2/c, lies 73 meV per atom below the crystal. That structure has a formation energy of −3.149 eV per atom and 10.5 Å³ per atom, and is listed with 22 atoms in its primitive cell. On its own mesh of k-points, that structure's gap is 6.0 eV in r²SCAN.", "The relaxed crystal is itself among the listed phases, one built by analogy with a form of In₂Si₂O₇.", "No moments survive from a start with parallel spins.", "The band gap is direct, at Γ."]}, "run_times": {"relaxation_and_ground_state": ["The learned potential PET-MAD, first guess at the structure, which DFT may not use (11 atoms): 13 s on 4 vCPUs (AMD EPYC).", "r²SCAN single point, 2 runs (11 atoms): 9 s (80 k-points, spin-polarised) and 14 s (392 k-points) on 4 vCPUs (AMD EPYC).", "r²SCAN relaxation (11 atoms, 80 k-points, 7 steps): 9 s on 4 vCPUs (AMD EPYC).", "r²SCAN single point with band energies (11 atoms, 80 k-points, bands at 177 k-points): 7 s on 16 vCPUs (AMD EPYC).", "r²SCAN single point with band energies (11 atoms, 80 k-points, bands at 16 k-points): 4 s on 4 vCPUs (AMD EPYC).", "Together these used 5.1 vCPU-minutes."]}}